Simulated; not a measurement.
{"formula": "Co(SO4)2", "space_group": "P1", "property": "relaxed structure and formation energy", "method": {"name": "r²SCAN+U (U = 2.3 eV on Co)", "program": "dft", "known_error": "On oxides and halides with a U in our tests, it missed measured formation enthalpies by 0.03 eV per atom and volumes by 1% on average. Its competing phases and elements may have used any of our builds. Put on one zero, their energies agreed within 0.13 meV per atom in nine of ten, but about one magnetic run in fifty ended in another state."}, "notes": ["DFT took every step of the relaxation. No distortion of lower symmetry was looked for, except any that an order of spins or orbitals brings, so the crystal may be unstable against one.", "The hull is built from a list of measured and predicted phases of these elements, in the same method. Most of those were relaxed by a learned potential and then loosely by DFT, which in a few left the potential's cell as it was.", "The energies of the metals with a U, and of O₂, F₂ and Cl₂, each have a shift that is fitted to measured formation enthalpies.", "A label such as Co1 counts that element's sites, in the structure's order.", "The formation energy is relative to Co's fitted energy, orthorhombic S₈ and O₂'s fitted energy.", "In our tests on oxides, the gap in r²SCAN with a U missed measured ones by 0.5 eV on average, and was about as often too wide as too narrow.", "r²SCAN+U can choose the wrong magnetic order, or give one to a crystal that really has none.", "With a U, an order of the d orbitals can distort a crystal far more than it really does."], "caution": "Some of these results are doubtful; see the notes after them.", "values": {"formation_energy_eV_per_atom": -1.199, "energy_above_hull_meV_per_atom": 139, "band_gap_eV": 0.37, "gap_is_direct": false, "least_direct_gap_eV": 0.39, "density_g_per_cm3": 2.81, "volume_Å3_per_atom": 13.49, "magnetic_order": "ferrimagnetic", "kind_of_order_is_decided_in_this_method": false, "net_moment_μB_per_formula_unit": 2.33, "dimensions_of_bonding": 3, "is_polar": true, "nearest_neighbours_Å": {"S–O": 1.42, "Co–O": 1.86}, "neighbours": {"Co1, Co2 and Co3": "6 O at 1.86 to 2.09 Å [CoO₆ octahedron, uneven bonds, angles 84 to 105°]", "S1, S2, S3, S4, S5 and S6": "4 O at 1.42 to 1.53 Å", "O1, O3, O4, O5, O6, O7, O8, O9, O10, O12, O16, O17, O18, O19, O20, O22 and O24": "1 S at 1.45 to 1.53 Å and 1 Co at 1.86 to 2.08 Å (S–O–Co 133 to 154°)", "O2, O11, O13, O14, O15 and O21": "1 S at 1.42 to 1.49 Å", "O23": "1 S at 1.45 Å and 1 Co at 2.09 Å (S–O–Co 161°)"}, "lowest_mixture_of_other_formulas": [{"formula": "CoS2O7", "space_group": "P-1", "share_of_atoms": 0.909, "formation_energy_eV_per_atom": -1.473, "structure_is_from": "our own calculations"}, {"formula": "O2", "share_of_atoms": 0.091}], "energy_above_that_mixture_meV_per_atom": 139}, "structure": {"cell": {"a": 8.086, "b": 8.327, "c": 8.793, "alpha": 93.5, "beta": 115.04, "gamma": 118.45}, "sites": [["Co", "1a", 0, 0, 0], ["Co", "1a", 0.0279, 0.5132, 0.5291], ["Co", "1a", 0.4261, 0.7069, 0.1353], ["S", "1a", 0.1956, 0.2997, 0.8107], ["S", "1a", 0.2231, 0.3987, 0.3166], ["S", "1a", 0.5078, 0.8801, 0.8409], ["S", "1a", 0.5097, 0.1258, 0.309], ["S", "1a", 0.9335, 0.8099, 0.3279], ["S", "1a", 0.9432, 0.6147, 0.8356], ["O", "1a", 0.0278, 0.6986, 0.3895], ["O", "1a", 0.0297, 0.9873, 0.471], ["O", "1a", 0.0351, 0.3179, 0.6613], ["O", "1a", 0.0668, 0.3862, 0.371], ["O", "1a", 0.0817, 0.2361, 0.145], ["O", "1a", 0.0843, 0.1084, 0.8245], ["O", "1a", 0.1657, 0.7066, 0.9912], ["O", "1a", 0.3091, 0.5835, 0.2763], ["O", "1a", 0.3108, 0.4478, 0.9809], ["O", "1a", 0.3215, 0.0837, 0.1422], ["O", "1a", 0.3511, 0.3248, 0.751], ["O", "1a", 0.3521, 0.689, 0.6982], ["O", "1a", 0.3955, 0.3888, 0.4488], ["O", "1a", 0.4247, 0.9992, 0.8299], ["O", "1a", 0.4628, 0.0982, 0.4552], ["O", "1a", 0.563, 0.8388, 0.0173], ["O", "1a", 0.5681, 0.9817, 0.299], ["O", "1a", 0.6959, 0.3197, 0.3541], ["O", "1a", 0.704, 0.7073, 0.2923], ["O", "1a", 0.7169, 0.9709, 0.8431], ["O", "1a", 0.7887, 0.4255, 0.8209], ["O", "1a", 0.8767, 0.7531, 0.8482], ["O", "1a", 0.9491, 0.8512, 0.1752], ["O", "1a", 0.9617, 0.6184, 0.6715]], "relaxed_in": "r²SCAN+U (U = 2.3 eV on Co)", "before_relaxation": {"source": "a calculated one from the Alexandria database", "space_group": "R3", "cell": {"a": 8.572, "c": 21.992}, "sites": [["Co", "3a", 0, 0, 0], ["Co", "3a", 0, 0, 0.2081], ["Co", "3a", 0, 0, 0.4963], ["S", "9b", 0.0003, 0.7045, 0.6035], ["S", "9b", 0.0089, 0.289, 0.103], ["O", "9b", 0.0066, 0.8048, 0.548], ["O", "9b", 0.0115, 0.1938, 0.4403], ["O", "9b", 0.0262, 0.2046, 0.1604], ["O", "9b", 0.0635, 0.2198, 0.0492], ["O", "9b", 0.0834, 0.2405, 0.7632], ["O", "9b", 0.1551, 0.7275, 0.3236], ["O", "9b", 0.1599, 0.7012, 0.9276], ["O", "9b", 0.1856, 0.7332, 0.6127]]}}, "notes_on_the_results": {"notes": ["The crystal's relaxation began in space group R3 with 33 atoms in the primitive cell, and didn't keep that symmetry.", "Through its 6 O, each Co shares corners with 6 S. Through its 4 O, each S shares corners with 3 Co.", "Started from a learned potential's guess instead, DFT ends with 19 of the 33 atoms over 0.15 Å from the places that are given, by up to 0.49 Å for O, in a cell that is strained by up to 4%. That is 26 meV higher for all 33 atoms together, though on another k-mesh.", "Another structure of this formula, one from Alexandria in space group C2/m, lies 3 meV per atom above the crystal, which counts as a tie, and its volume is about 3% larger.", "Occupations of the d shells' natural orbitals, out of 1 for each spin, with U = 2.3 eV on Co: Co2, majority 1.00 × 3, 0.99 × 2 and minority 0.99, 0.34, 0.21, 0.17, 0.15; Co3, majority 1.00 × 3, 0.99 × 2 and minority 0.98, 0.34, 0.24, 0.17, 0.15; Co1, majority 1.00 × 3, 0.99 × 2 and minority 1.00, 0.31, 0.21, 0.17, 0.15.", "The electrons with a U may settle in several states, and this is the lowest that a search found in this cell. The orbitals with a U have less symmetry than the starting structure, and the atoms were free to follow.", "The band gap is indirect, from the zone-boundary point k = (0.5, −0.5, 0) to the zone-boundary point k = (0, 0.5, 0). Both edges of the gap belong to the minority spin. The least direct gap within one spin lies at the zone-boundary point k = (0.5, −0.5, 0). Here k is in the reciprocal axes of the conventional cell."]}, "run_times": {"relaxation_and_ground_state": ["The learned potential PET-OMat, first guess at the structure, which DFT may not use (33 atoms): 15 s on 4 vCPUs (AMD EPYC).", "r²SCAN+U single point, 8 runs (33 atoms, spin-polarised): from 47 s to 8.4 min (both of those: 3×3×3 k-mesh) on 16 vCPUs (AMD EPYC), summing to 33 min.", "r²SCAN+U search for the lowest filling of the orbitals, 6 runs (33 atoms, spin-polarised, light settings): from 97 s to 17 min (both of those: 8 k-points) on 4 vCPUs (AMD EPYC), summing to 57 min.", "r²SCAN+U single point, 95 runs: from 11 s (33 atoms, 12 k-points, spin-polarised, light settings) to 2.6 min (33 atoms, 192 k-points, spin-polarised) on 16 vCPUs (AMD EPYC), summing to 85 min.", "r²SCAN+U relaxation, 16 runs: from 34 s (33 atoms, 3×3×3 k-mesh, spin-polarised, 2 steps) to 8.2 min (33 atoms, 98 k-points, spin-polarised, 26 steps) on 16 vCPUs (AMD EPYC), summing to 54 min.", "r²SCAN+U single point with band energies, 2 runs (33 atoms, 100 k-points, spin-polarised): 1.7 min (bands at 56 k-points) and 3.3 min (bands at 200 k-points) on 16 vCPUs (AMD EPYC).", "Together these used 51 vCPU-hours."]}}